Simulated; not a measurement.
{"formula": "Fe2InI8", "space_group": "Cm", "property": "orbital make-up of the electronic states", "method": {"name": "r²SCAN+U+rVV10 (U = 2.5 eV on Fe), with Löwdin's projections of the states", "program": "our DFT code", "known_error": "In our tests on eleven compounds of Cr to Ni, VASP's U, which acts on other orbitals than our DFT code's, gave the d states 1 to 9 points more of the valence edge, in one made the lowest empty state another band's, and moved the d states' centre up by up to 0.4 eV and the anion's p down by up to 0.6 in the five where those were compared, while another choice of orbitals often changes a share by 10 to 60% of itself."}, "notes": ["Our DFT code projects the states on free atoms' orbitals, made orthogonal by Löwdin's method, and our own script averages over energy, so counts and shares are approximate.", "A shell's centre is the mean energy of the middle 80% of its filled states, over all its element's atoms, and its marks are the means around their 10% and 90% points. Its count includes its share of the bonds, so a formally empty shell has one too.", "Energies are from the valence-band top, and states are counted down to −12 eV, or −17 for In 5s, In 5p and I 5p. A shell may have gaps between its marks, so its centre is a mean and needn't be a level. Weight in a distant band can pull a mark far out, and the centre too.", "The U lowers the filled states of the shell that it acts on and raises the empty ones, so these figures depend on its size.", "The shares of the highest filled and the lowest empty state are means over any states that are degenerate with them. Those within 0.3 eV can differ, since a flatter band nearby can outweigh that state.", "The rest of the states lies in shells that aren't named, such as most elements' outer s, or in no orbital, as between the atoms. Most metals' empty p shells aren't projected on, so their neighbours' counts and shares take in part of that weight.", "These states are calculated without spin–orbit coupling, which would split I 5p and In 5p.", "The remaining notes are on the crystal's structure and ground state.", "In our tests on five chlorides and bromides, the gap in r²SCAN with a U was up to 1.5 eV too narrow.", "With spin–orbit coupling a gap in r²SCAN+U+rVV10 is usually too narrow, so it needn't be nearer the real one than the gap without.", "r²SCAN+U+rVV10 can choose the wrong magnetic order, or give one to a crystal that really has none.", "With a U, an order of the d orbitals can distort a crystal far more than it really does."], "caution": "The crystal's structure or ground state is in some doubt; see the notes after the results.", "values": {"filled_shells": {"Fe 3d": {"electrons_per_atom": 6.2, "centre_eV": -4.83, "lower_mark_eV": -6.6, "upper_mark_eV": -1.1}, "In 5s": {"electrons_per_atom": 1.1, "centre_eV": -5.93, "lower_mark_eV": -11.6, "upper_mark_eV": -3.6}, "In 5p": {"electrons_per_atom": 1.7, "centre_eV": null, "lower_mark_eV": null, "upper_mark_eV": -1.9}, "I 5p": {"electrons_per_atom": 5.3, "centre_eV": -1.82, "lower_mark_eV": -3.8, "upper_mark_eV": -0.5}}, "shares_within_0.3_eV_of_the_valence_band_top_percent": {"I 5p": 88, "Fe 3d": 11, "the rest": 1}, "shares_within_0.3_eV_of_the_conduction_band_bottom_percent": {"Fe 3d": 62, "I 5p": 32, "In 5s": 2, "the rest": 3}, "shares_of_the_highest_filled_state_percent": {"I 5p": 93, "Fe 3d": 7, "the rest": 1}, "shares_of_the_lowest_empty_state_percent": {"Fe 3d": 65, "I 5p": 31, "In 5s": 1, "the rest": 3}}, "structure": {"cell": {"a": 14.697, "b": 8.438, "c": 6.91, "beta": 91.46}, "sites": [["Fe", "2a", 0, 0, 0], ["Fe", "2a", 0.3534, 0, 0.2208], ["In", "2a", 0.1724, 0, 0.6146], ["I", "2a", 0.0042, 0, 0.3834], ["I", "2a", 0.3555, 0, 0.8495], ["I", "2a", 0.5161, 0, 0.3347], ["I", "2a", 0.8338, 0, 0.8842], ["I", "4b", 0.0994, 0.2401, 0.8582], ["I", "4b", 0.2635, 0.2376, 0.3656]], "relaxed_in": "r²SCAN+U+rVV10 (U = 2.5 eV on Fe)", "starting_structure": "a calculated one from the Alexandria database"}, "ground_state": {"method": "r²SCAN+U+rVV10", "program": "our DFT code", "energy_above_hull_meV_per_atom": 85, "magnetic_order": "antiferromagnetic"}, "notes_on_the_results": {"notes": ["Part of In 5p lies far down, among the s bands, which pull its lower mark down to −12.5 eV, and can pull its centre too, which comes out at −5.74 eV, so neither is given as a value.", "The remaining notes are on the crystal's structure and ground state.", "The crystal's relaxation began in space group C2/m with 11 atoms in the primitive cell, and didn't keep that symmetry.", "The electrons with a U may settle in several states, and this is the lowest that a search found in this cell.", "The ground state's band edges weren't searched for again with spin–orbit coupling, so its gap with that may be too wide."]}, "run_times": {"this_property": ["Our DFT code, r²SCAN+U+rVV10 single point with density of states (22 atoms, 60 k-points, 224-point k-mesh for the density of states, spin-polarised): 10 min on 16 vCPUs (Intel Xeon)."]}}